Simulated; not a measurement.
{"formula": "BaPdGa", "space_group": "P2_13", "property": "Bader charges", "method": {"name": "r²SCAN, with Bader's analysis of the density", "program": "our DFT code", "known_error": "In our tests on over 100 crystals, our DFT code's and VASP's mean charges of an element differed by 0.01 e in the median, and by about 0.3 e at most, in perchlorates, where our DFT code's match a calculation with all the electrons."}, "notes": ["A Bader charge is not an oxidation state: in a salt it's usually smaller, and in an alloy it also counts how the atoms share the space.", "Our own script averages the atoms' charges, and gives any maximum of the density on a bond between two like atoms of a non-metal or metalloid to those atoms.", "Electrons between the atoms, as in an electride, count as an atom's unless the density has a maximum there."], "structure": {"cell": {"a": 6.892}, "sites": [["Ba", "4a", 0.0962, 0.0962, 0.0962], ["Pd", "4a", 0.8361, 0.8361, 0.8361], ["Ga", "4a", 0.4016, 0.4016, 0.4016]], "relaxed_in": "r²SCAN", "starting_structure": "a calculated one from the Alexandria database"}, "values": {"mean_charges_e": {"Ba": 1.24, "Pd": -1.13, "Ga": -0.11}, "mean_basin_volumes_Å3": {"Ba": 29.3, "Pd": 28.7, "Ga": 23.8}}, "ground_state": {"method": "r²SCAN", "program": "our DFT code", "energy_above_hull_meV_per_atom": 0, "magnetic_order": "none"}, "run_times": {"this_property": ["Our DFT code, r²SCAN single point with Bader charges (12 atoms, 250 k-points): 42 s on 4 vCPUs (AMD EPYC)."]}}